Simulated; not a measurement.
{"formula": "ZrF4", "space_group": "P2_1/c", "property": "dielectric response", "method": {"name": "r²SCAN perturbation theory, at 0 K", "program": "dft", "known_error": "In our tests against measurements, in r²SCAN, electronic permittivities under 5, in transition metals' compounds, were typically 10% off (4 crystals), and static ones under 20 were 4% off (85, mostly measured at room temperature)."}, "notes": ["The indices and the reflectance, at normal incidence, hold well below the gap and above the vibrations, and the polarisability is by Clausius and Mossotti's relation. A single permittivity is a mean over directions, and the single index and the reflectance follow from the mean electronic permittivity. The principal indices are listed lowest first, and the birefringence is their spread.", "Tensors have x along a and y in the plane of a and b, and a Born tensor is that of the atom at its site's listed position, with a row for each direction of the field. An element's sites are numbered in the structure's order.", "The listed frequencies are harmonic, at Γ and transverse, with each degenerate set given once. Stability away from Γ wasn't calculated.", "The remaining notes are on the crystal's structure and ground state.", "The measured crystal that matches it was made under high pressure, and may be only metastable at normal pressure.", "The gap of a halide in r²SCAN is typically 25 to 35% too narrow, by our tests."], "values": {"static_permittivity": 10.3, "electronic_permittivity": 2.71, "ionic_permittivity": 7.57, "refractive_index": 1.65, "principal_refractive_indices": [1.633, 1.638, 1.669], "birefringence": 0.036, "reflectance_below_the_gap": 0.06, "electronic_polarisability_Å3_per_formula_unit": 5.21, "static_permittivity_tensor": [[8.74, 0, 0.23], [0, 9.66, 0], [0.23, 0, 12.4]], "electronic_permittivity_tensor": [[2.68, 0, 0.01], [0, 2.67, 0], [0.01, 0, 2.79]], "born_charges_e": [{"site": "Zr", "mean": 5.2, "tensor": [[5.11, 0.17, -0.06], [0.28, 5.07, 0.13], [-0.07, 0.43, 5.42]]}, {"site": "F1", "mean": -1.35, "tensor": [[-1.46, -0.9, 0.44], [-0.96, -1.67, 0.42], [0.45, 0.41, -0.92]]}, {"site": "F2", "mean": -1.14, "tensor": [[-0.97, 0.17, -0.42], [0.19, -1.11, 0.39], [-0.46, 0.48, -1.36]]}, {"site": "F3", "mean": -1.32, "tensor": [[-0.91, 0.18, 0.54], [0.19, -0.77, -0.49], [0.54, -0.42, -2.28]]}, {"site": "F4", "mean": -1.38, "tensor": [[-1.77, 1.04, -0.5], [0.94, -1.52, 0.43], [-0.45, 0.43, -0.86]]}], "infrared_active_frequencies_cm-1": [109, 165, 176, 185, 200, 208, 208, 224, 228, 260, 264, 273, 290, 299, 324, 341, 353, 361, 365, 383, 386, 452, 462, 465, 469, 584, 624], "permittivity_that_each_adds": [0.02, 0.01, 0.11, 1.02, 0.4, 0.12, 0.01, 1.58, 1.07, 0.02, 0.6, 0.35, 0.16, 0.15, 0.0, 0.01, 0.1, 0.11, 0.12, 0.08, 0.04, 0.46, 0.12, 0.52, 0.37, 0.0, 0.01], "other_optical_frequencies_cm-1": [101, 107, 116, 150, 161, 162, 176, 211, 214, 224, 236, 247, 260, 268, 277, 295, 296, 333, 347, 347, 394, 404, 428, 439, 449, 455, 460, 501, 503, 650], "highest_polar_longitudinal_frequency_cm-1": 665}, "measured": ["Measured on ZrF4 (monoclinic, C2/c): refractive index 1.59 (at 589 nm, single value).", "Measured on ZrF4 (monoclinic, C2/c): refractive index 1.59 (at 589 nm)."], "structure": {"cell": {"a": 5.589, "b": 5.602, "c": 7.981, "beta": 105.93}, "sites": [["Zr", "4e", 0.2117, 0.1667, 0.1698], ["F", "4e", 0.0052, 0.0398, 0.7086], ["F", "4e", 0.1413, 0.6579, 0.5214], ["F", "4e", 0.3132, 0.2407, 0.4522], ["F", "4e", 0.4826, 0.0422, 0.7348]], "relaxed_in": "r²SCAN", "starting_structure": "a measured one from the Crystallography Open Database"}, "ground_state": {"method": "r²SCAN", "program": "dft", "energy_above_hull_meV_per_atom": 0, "magnetic_order": "none"}, "notes_on_the_results": {"notes": ["Of the 7.57 that the ions add to the mean permittivity, 1.58 comes from the vibration at 224 cm⁻¹ (kinetic energy 74% F and 26% Zr), 1.07 from that at 228 cm⁻¹ (76% F and 24% Zr) and 1.02 from that at 185 cm⁻¹ (80% F and 20% Zr). The lowest vibration that adds 0.1 or more is at 176 cm⁻¹ (98% F), and adds 0.11. The polar vibrations' mean frequency, weighted by what each adds and taken over inverse squares, is 244 cm⁻¹.", "The lowest optical vibration's kinetic energy is 83% F and 17% Zr, and the highest one's 99% F.", "The structure's symmetry forbids piezoelectricity."]}, "run_times": {"this_property": ["r²SCAN DFPT Γ-point phonons, permittivity and Born charges with their ground state (20 atoms, 40 k-points): 6.3 min on 16 vCPUs (AMD EPYC)."]}}